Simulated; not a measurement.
{"formula": "BaSe2", "space_group": "C2/c", "property": "electric field gradients and quadrupole couplings", "method": {"name": "r²SCAN+rVV10", "program": "dft", "known_error": "In our tests on 74 crystals, 83 quadrupole couplings of various elements lay typically 10% from the measured ones, and within 25% four times in five, though small ones can be far off."}, "notes": ["The gradients are for atoms at rest. Vzz is the tensor's principal value of largest size. A coupling is the size of eQVzz/h, for the isotope's tabulated quadrupole moment Q (Stone, IAEA, INDC(NDS)-0833, 2021)."], "caution": "The crystal's structure or ground state is in some doubt; see the notes after the results.", "values": {"sites": {"Ba": {"Vzz_1e21_V_per_m2": -3.01, "asymmetry": 0.41, "Vzz_axis": "at 23° to its shortest bond (to Se)", "isotope": "137Ba", "quadrupole_coupling_size_MHz": 17.2, "highest_NQR_line_MHz": 8.82}, "Se": {"Vzz_1e21_V_per_m2": 58.3, "asymmetry": 0.1}}}, "structure": {"cell": {"a": 9.774, "b": 4.917, "c": 9.314, "beta": 117.89}, "sites": [["Ba", "4e", 0, 0.128, 0.25], ["Se", "8f", 0.1567, 0.3711, 0.0271]], "relaxed_in": "r²SCAN+rVV10", "starting_structure": "a measured one from the Crystallography Open Database"}, "ground_state": {"method": "r²SCAN+rVV10", "program": "dft", "energy_above_hull_meV_per_atom": 11, "magnetic_order": "none"}, "notes_on_the_results": {"notes": ["The remaining notes are on the crystal's structure and ground state.", "Only estimates put some other structures of this formula higher, so one may still be lower. They rest partly on a stored DFT result in the DFT code's r²SCAN, shifted by a fit to the scale of the DFT code's r²SCAN+rVV10, and partly on a structure that a learned potential relaxed, and DFT didn't.", "At its size, the gap in r²SCAN+rVV10 is typically 20 to 40% too narrow, by our tests, and can be under half the real one."]}, "run_times": {"this_property": ["r²SCAN+rVV10 single point with electric field gradients (6 atoms, 240 k-points): 22 s on 4 vCPUs (AMD EPYC)."]}}